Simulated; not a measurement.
{"formula": "Sr2CaP2", "space_group": "Ibam", "property": "electric field gradients and quadrupole couplings", "method": {"name": "r²SCAN+rVV10", "program": "dft", "known_error": "In our tests on 74 crystals, 83 quadrupole couplings of various elements lay typically 10% from the measured ones, and within 25% four times in five, though small ones can be far off."}, "notes": ["The gradients are for atoms at rest. Vzz is the tensor's principal value of largest size. A coupling is the size of eQVzz/h, for the isotope's tabulated quadrupole moment Q (Stone, IAEA, INDC(NDS)-0833, 2021).", "The remaining notes are on the crystal's structure and ground state.", "The gap in r²SCAN+rVV10 is typically 20 to 30% too narrow, by our tests."], "caution": "Some of these results are doubtful; see the notes after them.", "values": {"sites": {"Sr": {"Vzz_1e21_V_per_m2": -7.14, "asymmetry": 0.08, "isotope": "87Sr", "quadrupole_coupling_size_MHz": 52.6, "highest_NQR_line_MHz": 8.77}, "Ca": {"Vzz_1e21_V_per_m2": 2.23, "asymmetry": 1.0, "isotope": "43Ca", "quadrupole_coupling_size_MHz": 2.2, "highest_NQR_line_MHz": 0.422}, "P": {"Vzz_1e21_V_per_m2": -1.19, "asymmetry": 0.06}}}, "structure": {"cell": {"a": 7.665, "b": 11.888, "c": 6.544}, "sites": [["Sr", "8j", 0.1401, 0.3535, 0], ["Ca", "4a", 0, 0, 0.25], ["P", "8j", 0.2471, 0.1105, 0]], "relaxed_in": "r²SCAN+rVV10", "starting_structure": "a calculated one from the Alexandria database"}, "ground_state": {"method": "r²SCAN+rVV10", "program": "dft", "energy_above_hull_meV_per_atom": 49, "magnetic_order": "none"}, "notes_on_the_results": {"notes": ["Where the asymmetry is near 1, Vzz's sign and axis say little."]}, "run_times": {"this_property": ["r²SCAN+rVV10 single point with electric field gradients (10 atoms, 144 k-points): 15 s on 4 vCPUs (AMD EPYC)."]}}